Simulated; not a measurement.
{"formula": "InGa2AlO6", "space_group": "C2/c", "property": "large polarons", "method": {"name": "r²SCAN, by Fröhlich's model and Feynman's solution of it, from the band masses, the Born charges and the vibrations at Γ", "program": "dft", "known_error": "In our tests on six simple semiconductors and halides, the electrons' coupling lay within 20% of the value that follows from measurements in five (listed by Devreese, arXiv:cond-mat/0004497) and was half of it in CuCl (whose measured phonon we took from memory), and holes, edges of d or f bands and compounds of Pb, Bi or Po weren't tested."}, "notes": ["Spin–orbit coupling is left out. Where an edge is made of the levels of In, other than s levels, it can change that carrier's mass severalfold, and the other values change with the mass.", "Masses are in electron masses, at the polar phonons' energy from each band edge, and α is the Fröhlich coupling. The model leaves out short-range forces, which can trap a carrier whatever its α.", "Here k is in the reciprocal vectors of the cell that is given.", "The remaining notes are on the crystal's structure and ground state.", "The gap in r²SCAN is typically 20 to 30% too narrow, by our tests."], "values": {"electron_frohlich_coupling": 1.33, "electron_polaron_binding_meV": 98, "electron_polaron_mass_m_e": 0.37, "hole_frohlich_coupling": 4.46, "hole_polaron_binding_meV": 350, "hole_polaron_mass_m_e": null, "mean_longitudinal_polar_phonon_meV": 72}, "structure": {"cell": {"a": 9.428, "b": 8.991, "c": 5.25, "beta": 98.16}, "sites": [["In", "4e", 0, 0.0942, 0.25], ["Ga", "8f", 0.1839, 0.4078, 0.2956], ["Al", "4e", 0, 0.7224, 0.25], ["O", "8f", 0.1054, 0.2638, 0.0769], ["O", "8f", 0.1162, 0.102, 0.6391], ["O", "8f", 0.1315, 0.4135, 0.6269]], "relaxed_in": "r²SCAN", "starting_structure": "a calculated one from the Alexandria database"}, "ground_state": {"method": "r²SCAN", "program": "dft", "energy_above_hull_meV_per_atom": 38, "magnetic_order": "none"}, "notes_on_the_results": {"notes": ["ε∞ is 3.65 and ε₀ is 10.3, and 1/ε∞ − 1/ε₀, as a mean over directions, is 0.176. The longitudinal polar modes that screen most lie between 36 and 100 meV.", "Electrons, at Γ: the conductivity mass is 0.29, and α uses ⟨√m⟩² = 0.29. Summed over the polar modes, α is 1.33, and with a mean phonon of 72 meV the length √(ħ/2mω) is 13.5 Å. The polaron is bound by 98.2 meV, and its mass is 0.37.", "Holes, at a point near k = (0, 0.75, 0): the conductivity mass is 2.3, and α uses ⟨√m⟩² = 3.4. Summed over the polar modes, α is 4.46, and with a mean phonon of 74 meV the length √(ħ/2mω) is 3.9 Å. The polaron is bound by 350 meV, and its mass is 25. With the band's anisotropy, the coupling is taken to add to the polaron's mass as α = 6.67 would in a round band. By direction and band, the masses run from about 0.92 to 14 or more, so one mass stands for them only roughly. The polaron's mass counts as no value, since at so strong a coupling it rises steeply with any error in α, and the carrier may trap itself. At Γ the valence bands are within 0.05 eV of this edge, which a parabola with that conductivity mass wouldn't be, so the holes' values are rough."]}, "run_times": {"this_property": ["r²SCAN DFPT Γ-point phonons, permittivity and Born charges with their ground state (20 atoms, 64 k-points, further k-points of its own for the field's response): 2.1 min on 4 vCPUs (AMD EPYC 9R45).", "r²SCAN single point with band energies, 2 runs (20 atoms, 48 k-points): 10 s (bands at 196 k-points) and 14 s (bands at 105 k-points) on 16 vCPUs (AMD EPYC).", "Together these used 15 vCPU-minutes."]}}